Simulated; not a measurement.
{"formula": "La2Pd6SbP", "space_group": "Pmmn", "property": "Mössbauer parameters", "of": {"nucleus": "121Sb"}, "method": {"name": "r²SCAN", "program": "dft", "known_error": "In our tests its isomer shifts missed 16 measured ones by 0.5 mm/s on average, and its quadrupole couplings missed 83 measured ones of various elements, three of them Sb's, by 10% in the median."}, "notes": ["The parameters are for atoms at rest. Velocities are for the γ ray of 37.13 keV. The coupling is eQVzz, for the ground level's tabulated quadrupole moment Q of −543 mb (Stone, IAEA, INDC(NDS)-0833, 2021).", "The isomer shift is against InSb, from the density at the nucleus by a straight line that is fitted to the measured shifts of 16 sites. In our tests that line put InSb itself at +0.47 mm/s, and not at zero. How well it ranks similar crystals hasn't been tested.", "Spin–orbit coupling is left out, which can move the gradients at and beside Sb. In our tests it moved some heavy elements' by next to nothing, and Bi's in Bi₂Se₃ by over half.", "Where the asymmetry is near 1, the signs and Vzz's axis say little."], "structure": {"origin_choice": 2, "cell": {"a": 5.553, "b": 8.896, "c": 8.375}, "sites": [["La", "4e", 0.25, 0.5011, 0.2375], ["Pd", "4e", 0.25, 0.5029, 0.6121], ["Pd", "4f", 0.0017, 0.25, 0.5006], ["Pd", "4f", 0.5073, 0.25, 0.0436], ["Sb", "2a", 0.25, 0.25, 0.7842], ["P", "2b", 0.25, 0.75, 0.7287]], "relaxed_in": "r²SCAN", "starting_structure": "a calculated one from the Alexandria database"}, "values": {"sites": {"Sb": {"isomer_shift_mm_per_s": 2.49, "quadrupole_coupling_mm_per_s": 2.77, "Vzz_1e21_V_per_m2": 6.32, "asymmetry": 0.98}}}, "ground_state": {"method": "r²SCAN", "program": "dft", "energy_above_hull_meV_per_atom": 68, "magnetic_order": "none"}, "notes_on_the_results": {"notes": ["At Sb the asymmetry is so near 1 that the quadrupole coupling and Vzz have no sign.", "By Löwdin's projections, Sb's valence shell holds 1.49 s and 3.72 p electrons, of which the p orbital along the axis of Vzz holds 1.28 electrons, and the two across it 1.22 each on average. These counts move charge from anions to cations, so they compare only between sites with like neighbours, and to about 0.03 electron. In our tests an imbalance of under 0.2 electron followed the gradient poorly. In a few test crystals an s electron was worth about −19 mm/s of shift, and a p electron +1."]}, "run_times": {"this_property": ["r²SCAN single point with electric field gradients, 2 runs (20 atoms): 32 s (224 k-points) and 67 s (480 k-points) on 16 vCPUs (Intel Xeon).", "r²SCAN single point (20 atoms, 224 k-points): 50 s on 16 vCPUs (Intel Xeon).", "Together these used 40 vCPU-minutes."]}}